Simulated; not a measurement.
{"formula": "CaZnAsF", "space_group": "P4/nmm", "property": "lattice thermal conductivity", "of": {"temperature_K": 300}, "method": {"name": "the phonons' Boltzmann equation with three-phonon, four-phonon and isotope scattering, and wave-like tunnelling between branches, on forces from r²SCAN", "program": "The DFT code, phono3py 4.13 and FourPhonon 1.3, with our own scripts for the force constants", "known_error": "In our test of r²SCAN near 300 K on 44 crystals that are bonded in three dimensions, it lay typically 13% above single crystals' measured values and 50% above polycrystals', and one in ten was off by a factor of 2."}, "notes": ["The crystal is taken as perfectly ordered, and any mixing of its elements on one kind of site, as in a solid solution, would usually lower the conductivity, and greatly if their masses differ widely.", "The conductivity is a mean over directions, for the perfect lattice as it is at 0 K, whether or not that survives to this temperature.", "The force constants were fitted to the forces in 90 randomly displaced supercells, with Born charges found by perturbation theory with r²SCAN.", "The strongest bonds set the cubic forces' share, which says little of a loosely held atom.", "The carriers' medians are weighted by the heat that each mode carries, and that of the free path needn't be the product of the other two. These medians follow whichever modes still carry the heat, so more scattering can raise them.", "The carriers' speed along a direction is only its part that way, and the figures that name no direction are of the mean.", "Branches are counted from the lowest at each wavevector.", "The phonons' mesh has 1,183 wavevectors, and a listed mode's share of the heat is that of all its equivalent wavevectors together. The modes nearest Γ also stand for the longer waves that the mesh misses, so their shares, and those of the lowest frequencies, depend on the mesh.", "Tunnelling between branches is in the conductivity, and is left out of the shares of the heat and of the medians.", "Wavevectors q are in the reciprocal axes of the conventional cell.", "The remaining notes are on the crystal's structure and ground state.", "The gap in r²SCAN is typically 20 to 30% too narrow, by our tests."], "caution": "Some of these results are doubtful; see the notes after them.", "structure": {"origin_choice": 2, "cell": {"a": 3.972, "c": 8.783}, "sites": [["Ca", "2c", 0.25, 0.25, 0.3562], ["Zn", "2a", 0.75, 0.25, 0], ["As", "2c", 0.25, 0.25, 0.8196], ["F", "2b", 0.75, 0.25, 0.5]], "relaxed_in": "r²SCAN", "starting_structure": "a calculated one from the Alexandria database"}, "values": {"conductivity_W_per_m_K": 3.7, "conductivity_by_axis_W_per_m_K": {"a": 4.4, "b": 4.4, "c": 2.2}, "isotopically_pure_conductivity_W_per_m_K": 3.7, "conductivity_in_100_nm_grains_W_per_m_K": 2.7, "conductivity_by_axis_within_one_100_nm_grain_W_per_m_K": {"a": 3.5, "b": 3.5, "c": 1.3}, "frequency_below_which_heat_is_carried_in_100_nm_grains_cm-1": {"50%": 84, "90%": 249}, "percent_of_heat_by_the_lowest_three_branches_in_100_nm_grains": 51, "lattice_thermal_diffusivity_mm2_per_s": 1.6, "isochoric_heat_capacity_MJ_per_m3_K": 2.23, "heat_carriers": {"median_free_path_nm": 11, "median_speed_km_per_s": 2.2, "median_lifetime_ps": 5.8, "percent_of_heat_capacity_that_carries_half_the_heat": 1.8}, "heat_carriers_along_the_best_direction": {"median_speed_km_per_s": 1.7, "median_lifetime_ps": 4.2, "percent_of_heat_capacity_that_carries_half_the_heat": 1.9}, "heat_carriers_along_the_worst_direction": {"median_speed_km_per_s": 1.9, "median_lifetime_ps": 26, "percent_of_heat_capacity_that_carries_half_the_heat": 0.13}, "frequency_below_which_heat_is_carried_cm-1": {"50%": 59, "90%": 226}, "percent_of_heat_by_frequency_cm-1": {"0 to 50": 45, "50 to 100": 24, "100 to 150": 14, "150 to 200": 5, "200 to 250": 5, "250 to 300": 4, "over 300": 3}, "percent_of_heat_by_branch": {"1": 15, "2": 19, "3": 28, "4": 5, "5": 4, "6": 3, "7 to 24": 25}, "modes_that_carry_the_most_heat": [{"branch": 3, "at": "q = (1/13, 0, 0)", "equivalent_wavevectors": 4, "frequency_cm-1": 35, "speed_km_per_s": 5.3, "lifetime_ps": 44, "percent_of_heat": 7.1}, {"branch": 3, "at": "q = (0, 0, 1/7)", "equivalent_wavevectors": 2, "frequency_cm-1": 23, "speed_km_per_s": 4.2, "lifetime_ps": 120, "percent_of_heat": 4.6}, {"branch": 2, "at": "q = (1/13, 0, 1/7)", "equivalent_wavevectors": 8, "frequency_cm-1": 22, "speed_km_per_s": 2.6, "lifetime_ps": 61, "percent_of_heat": 3.7}, {"branch": 3, "at": "q = (1/13, 0, 1/7)", "equivalent_wavevectors": 8, "frequency_cm-1": 41, "speed_km_per_s": 4.7, "lifetime_ps": 16, "percent_of_heat": 3.3}, {"branch": 3, "at": "q = (1/13, 1/13, 0)", "equivalent_wavevectors": 4, "frequency_cm-1": 42, "speed_km_per_s": 4.2, "lifetime_ps": 19, "percent_of_heat": 1.6}, {"branch": 2, "at": "q = (1/13, 1/13, 1/7)", "equivalent_wavevectors": 8, "frequency_cm-1": 34, "speed_km_per_s": 3.0, "lifetime_ps": 20, "percent_of_heat": 1.5}, {"branch": 2, "at": "q = (1/13, 1/13, 0)", "equivalent_wavevectors": 4, "frequency_cm-1": 31, "speed_km_per_s": 3.2, "lifetime_ps": 30, "percent_of_heat": 1.5}, {"branch": 1, "at": "q = (1/13, 0, 0)", "equivalent_wavevectors": 4, "frequency_cm-1": 13, "speed_km_per_s": 2.1, "lifetime_ps": 59, "percent_of_heat": 1.5}], "heat_capacity_weighted_anharmonic_linewidth_percent_of_frequency": 2.4, "cubic_forces_at_classical_thermal_displacements_percent_of_harmonic": 22, "four_phonon_percent_of_heat_carrying_phonons_scattering": 10, "tunnelling_percent_of_conductivity": 5}, "ground_state": {"method": "r²SCAN", "program": "dft", "energy_above_hull_meV_per_atom": 29, "magnetic_order": "none"}, "notes_on_the_results": {"notes": ["The conductivity would be 13% higher without four-phonon scattering, and 2% lower in the relaxation-time approximation.", "Our own correction for the longest sound waves, which phono3py's mesh samples poorly, gives 11% of the conductivity.", "The grains' walls are taken to scatter every phonon. The conductivity in grains includes 0.20 W/(m K) of tunnelling, which was calculated again with the walls' scattering added to the modes' widths. The values by axis within one grain include tunnelling.", "Tunnelling isn't calculated again for the mean values without four-phonon scattering and with one isotope of each element, but is held at 0.19 W/(m K).", "By the fitted force constants, the lowest optical mode at Γ is 79 cm⁻¹, moving the atoms mostly perpendicular to c, with 46% of its kinetic energy on Ca, 28% on Zn and 21% on F; and the lowest mode of the waves that double the cell, at Z, is 39 cm⁻¹, moving the atoms mostly perpendicular to c, with 57% of its kinetic energy on Zn and 42% on As. Under 40 cm⁻¹ the fit can be off by tens of cm⁻¹, and can hide a weak instability. A mode can be low because its atoms are heavy, so these shares needn't show which atom is held most loosely.", "A separate calculation of its harmonic spectrum, by frozen waves, found no imaginary mode at its own wavevectors."]}, "run_times": {"this_property": ["Drawing of randomly displaced supercells: 1 s on 4 vCPUs (Intel Xeon).", "r²SCAN single point, 82 runs: from 11 s (24 atoms, 12 k-points) to 29 s (40 atoms, 2×2×2 k-mesh) on 4 vCPUs (AMD EPYC), summing to 30 min.", "r²SCAN single point, 12 runs: from 9 s (40 atoms, 12 k-points) to 20 s (40 atoms, 3×3×3 k-mesh) on 16 vCPUs (AMD EPYC), summing to 2.5 min.", "r²SCAN DFPT permittivity and Born charges with their ground state (8 atoms, 192 k-points, 605-point k-mesh for the density and further k-points of its own for the field's response): 30 s on 16 vCPUs (AMD EPYC).", "phono3py and FourPhonon, phonon Boltzmann transport with three-phonon scattering and randomly sampled four-phonon processes, after a fit of force constants to given forces (8 atoms, 1,183 three-phonon q-points): 2.1 min on 16 vCPUs (AMD EPYC).", "Together these used 3.3 vCPU-hours."]}}